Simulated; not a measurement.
{"material": "Al(111) on NiSi₂(111) (fluorite structure)", "family": "metal films on ceramics with which they would react", "design": {"metal": "Al(111)", "substrate": "NiSi2(111)"}, "interface": "Al(111) on NiSi₂(111) (fluorite structure)", "metal_structure": "fcc", "model": "A clean film on a clean face, at 0 K. It is strained to a common cell with at least six of its atoms to a layer, and never to a smaller one or a multiple of that, even where the two lattices match, so it usually meets the face at many different sites. The work of adhesion is the work to part them, or twice the metal's surface energy if that is less. The contact angle follows from it by the Young–Dupré equation.", "method": "r²SCAN+rVV10 with PAW at 450 eV, in the DFT code. The learned potential PET-MAD searched for the face's reconstruction and the film's placing, and DFT relaxed the lowest that it found, with the ceramic's lower half held and the film's outer layers rigid. There is no dipole correction. Each material's crystal and surface energy, and an insulator's band edges, were calculated once beforehand, and aren't among this design's timed runs.", "check_against_measurements": {"summary": "This method failed its check. On 45 pairs that would react, changes in the work of adhesion were 1.3 J/m² from those of liquid drops, mostly read at second hand, where 0.45 was allowed and predicting none gives 0.94. Under half of the large changes had the right sign. The drops' works were divided by 0.78, for temperature. A real drop lies on the products of its reaction, while this film lies on the unreacted crystal. The angle was not scored, and the height and any barrier are unchecked.", "properties": {}}, "work_of_adhesion_J_per_m2": 1.88, "work_to_part_J_per_m2": 1.88, "work_to_part_before_sides_relax_J_per_m2": 2.0, "work_to_part_by_PET_MAD_J_per_m2": 1.6, "given_back_as_sides_relax_J_per_m2": {"film": 0.08, "ceramic": 0.04}, "contact_angle_degrees": 34, "metal_surface_energy_J_per_m2": 1.03, "ceramic_surface_energy_mean_of_both_faces_J_per_m2": 1.33, "first_layer_above_highest_ceramic_atom_angstrom": 2.12, "first_layer_to_nearest_ceramic_atom": {"Al–Si": {"least_angstrom": 2.48, "mean_angstrom": 2.63, "film_atoms": 7, "film_atoms_near_the_least": 7, "near_means_within_angstrom": 0.35}, "Al–Ni": {"least_angstrom": 2.58, "mean_angstrom": 3.23, "film_atoms": 7, "film_atoms_near_the_least": 1, "near_means_within_angstrom": 0.35}}, "in_the_top_angstrom_of_a_cell_of_the_bare_face": "1 Si and 1 Ni", "area_angstrom2": 50.1, "film_principal_strains": [0.0187, 0.0187], "angle_as_laid_between_film_shortest_in_plane_bond_and_face_shortest_repeat_degrees": 19.1, "k_mesh": [4, 4, 1], "crystals": ["NiSi₂ is indexed in Fm-3m, with a = 5.376 Å, as DFT relaxed it. It started from the Crystallography Open Database's entry 1537763, which PET-MAD relaxed first."], "structure_relaxed_by_PET_MAD": {"cell_angstrom": [[7.603, 0.0, 0.0], [3.802, 6.584, 0.0], [0.0, 0.0, 27.735]], "elements": ["Si", "Si", "Si", "Si", "Ni", "Ni", "Ni", "Ni", "Si", "Si", "Si", "Si", "Si", "Si", "Si", "Si", "Ni", "Ni", "Ni", "Ni", "Si", "Si", "Si", "Si", "Si", "Si", "Si", "Si", "Ni", "Ni", "Ni", "Ni", "Si", "Si", "Si", "Si", "Al", "Al", "Al", "Al", "Al", "Al", "Al", "Al", "Al", "Al", "Al", "Al", "Al", "Al", "Al", "Al", "Al", "Al", "Al", "Al", "Al", "Al", "Al", "Al", "Al", "Al", "Al", "Al"], "positions_angstrom": [[3.792, 2.19, 5.5], [5.692, 5.482, 5.5], [7.593, 2.19, 5.5], [9.494, 5.482, 5.5], [1.894, 1.094, 6.205], [3.795, 4.387, 6.205], [5.696, 1.094, 6.205], [7.597, 4.387, 6.205], [11.399, 6.582, 6.907], [9.498, 3.289, 6.907], [7.597, 6.582, 6.907], [5.696, 3.289, 6.907], [1.898, 1.096, 8.491], [3.799, 4.388, 8.491], [5.7, 1.096, 8.491], [7.601, 4.388, 8.491], [0.0, 0.0, 9.264], [1.901, 3.292, 9.264], [3.802, 0.0, 9.264], [5.702, 3.292, 9.264], [3.802, 2.192, 10.04], [5.705, 5.485, 10.021], [7.6, 2.197, 10.023], [9.503, 5.485, 10.025], [11.412, 6.588, 11.63], [9.496, 3.278, 11.629], [7.628, 6.573, 11.627], [5.695, 3.309, 11.622], [3.807, 2.183, 12.351], [5.724, 5.49, 12.295], [7.582, 2.217, 12.303], [9.516, 5.467, 12.307], [1.902, 1.086, 13.124], [3.795, 4.381, 13.14], [5.723, 1.11, 13.151], [7.618, 4.396, 13.251], [12.542, 7.735, 15.486], [9.854, 6.748, 15.444], [14.704, 5.892, 15.377], [12.074, 4.924, 15.469], [13.14, 10.588, 15.339], [18.004, 9.55, 15.298], [15.252, 8.7, 14.922], [14.215, 7.449, 17.648], [11.479, 6.474, 17.728], [8.752, 5.529, 17.648], [13.68, 4.579, 17.654], [14.753, 10.216, 17.622], [12.024, 9.326, 17.644], [16.891, 8.364, 17.609], [15.832, 7.105, 19.932], [13.116, 6.165, 19.932], [10.401, 5.224, 19.932], [7.685, 4.283, 19.932], [16.375, 9.927, 19.932], [13.659, 8.986, 19.932], [10.944, 8.046, 19.932], [12.573, 7.732, 22.235], [9.858, 6.792, 22.235], [14.745, 5.851, 22.235], [12.03, 4.91, 22.235], [13.116, 10.554, 22.235], [18.004, 9.614, 22.235], [15.288, 8.673, 22.235]]}, "structure_relaxed_by_DFT": {"cell_angstrom": [[7.603, 0.0, 0.0], [3.802, 6.584, 0.0], [0.0, 0.0, 27.735]], "elements": ["Si", "Si", "Si", "Si", "Ni", "Ni", "Ni", "Ni", "Si", "Si", "Si", "Si", "Si", "Si", "Si", "Si", "Ni", "Ni", "Ni", "Ni", "Si", "Si", "Si", "Si", "Si", "Si", "Si", "Si", "Ni", "Ni", "Ni", "Ni", "Si", "Si", "Si", "Si", "Al", "Al", "Al", "Al", "Al", "Al", "Al", "Al", "Al", "Al", "Al", "Al", "Al", "Al", "Al", "Al", "Al", "Al", "Al", "Al", "Al", "Al", "Al", "Al", "Al", "Al", "Al", "Al"], "positions_angstrom": [[3.792, 2.19, 5.5], [5.692, 5.482, 5.5], [7.593, 2.19, 5.5], [9.494, 5.482, 5.5], [1.894, 1.094, 6.205], [3.795, 4.387, 6.205], [5.696, 1.094, 6.205], [7.597, 4.387, 6.205], [11.399, 6.582, 6.907], [9.498, 3.289, 6.907], [7.597, 6.582, 6.907], [5.696, 3.289, 6.907], [1.898, 1.096, 8.491], [3.799, 4.388, 8.491], [5.7, 1.096, 8.491], [7.601, 4.388, 8.491], [0.0, 0.0, 9.264], [1.901, 3.292, 9.264], [3.802, 0.0, 9.264], [5.702, 3.292, 9.264], [3.801, 2.192, 10.052], [5.705, 5.484, 10.042], [7.6, 2.199, 10.053], [9.501, 5.485, 10.05], [11.4, 6.587, 11.628], [9.49, 3.28, 11.618], [7.612, 6.569, 11.61], [5.692, 3.304, 11.605], [3.804, 2.181, 12.357], [5.713, 5.484, 12.313], [7.582, 2.22, 12.337], [9.501, 5.471, 12.331], [1.904, 1.085, 13.081], [3.79, 4.378, 13.09], [5.709, 1.104, 13.103], [7.605, 4.403, 13.173], [12.553, 7.739, 15.443], [9.849, 6.746, 15.405], [14.693, 5.863, 15.336], [12.076, 4.915, 15.422], [13.133, 10.605, 15.299], [18.038, 9.544, 15.232], [15.269, 8.702, 14.936], [14.218, 7.439, 17.616], [11.478, 6.476, 17.693], [8.742, 5.53, 17.62], [13.676, 4.577, 17.625], [14.748, 10.212, 17.595], [12.02, 9.329, 17.619], [16.885, 8.376, 17.582], [15.827, 7.105, 19.916], [13.111, 6.165, 19.916], [10.396, 5.224, 19.916], [7.68, 4.283, 19.916], [16.37, 9.927, 19.916], [13.654, 8.986, 19.916], [10.939, 8.046, 19.916], [12.568, 7.732, 22.219], [9.853, 6.792, 22.219], [14.74, 5.851, 22.219], [12.025, 4.91, 22.219], [13.111, 10.554, 22.219], [17.999, 9.614, 22.219], [15.284, 8.673, 22.219]]}, "notes_on_the_results": {"warnings": ["By PET-MAD's energies of known phases, these two would react, by 0.12 eV an atom. This is their contact before any new phase has grown."]}, "run_times": ["search of a film's placings with PET-MAD (64 atoms): 37 s on 16 vCPUs (AMD EPYC).", "r²SCAN+rVV10 relaxation of a slab, 5 runs (28 to 64 atoms): 31 to 90 s each on 16 vCPUs (AMD EPYC, Intel Xeon)."]}